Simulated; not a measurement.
{"formula": "Ba2BiIrO6", "space_group": "Fm-3m", "property": "magnetic moments under pressure", "method": {"name": "r²SCAN, from cells of slightly less and more volume with the shape and atoms relaxed, at 0 K", "program": "dft", "known_error": "In our tests of r²SCAN on three strongly magnetic metals, the net moment's fall with pressure was within 12% of the measured one in two of them, but three times too small in YFe₂, and in 29 crystals whose d ln m/d ln V was 1 or more, another meta-GGA found no magnetic order in half, and typically differed by a factor of two in the rest."}, "notes": ["The values leave out spin–orbit coupling.", "The remaining notes are on the crystal's structure and ground state.", "Without a U, r²SCAN can turn an insulating oxide or halide with moments into a metal.", "The magnetic orders were compared without spin–orbit coupling, which is strong on Ir, and can change which is lowest.", "r²SCAN can give a metal moments that are too large, or that the real one lacks, and can choose the wrong order."], "caution": "Some of these results are doubtful; see the notes after them.", "structure": {"cell": {"a": 8.498}, "sites": [["Ba", "8c", 0.25, 0.25, 0.25], ["Bi", "4a", 0, 0, 0], ["Ir", "4b", 0.5, 0.5, 0.5], ["O", "24e", 0.2683, 0, 0]], "relaxed_in": "r²SCAN", "starting_structure": "a calculated one from the Materials Project"}, "values": {"log_moment_slope_with_log_volume": 0.07, "hydrostatic_bulk_modulus_GPa": 142}, "ground_state": {"method": "r²SCAN", "program": "dft", "energy_above_hull_meV_per_atom": 26, "magnetic_order": "ferromagnetic"}, "notes_on_the_results": {"notes": ["With 2% less and more volume (steps of 0.02 in ln V), and the shape and atoms relaxed, in the same magnetic order, the pressure changes by +2.96 and −2.70 GPa, which is a bulk modulus of 142 GPa.", "The integral of the spin density's size, which is 0.21 μB per atom, changes by −0.15% when squeezed and by +0.15% when stretched, so d ln m/d ln V is 0.07. The net moment doesn't change.", "Its elastic constants didn't settle whether the structure is mechanically stable, and these results are for it with its symmetry kept.", "The remaining notes are on the crystal's structure and ground state.", "Another structure of this formula, one from the Materials Project in space group P-1, lies 5 meV per atom below the crystal.", "The Ir ions lie on a symmetry axis and, by a rough count from the net moment, may have their d level partly filled. Uniform strains that split it led to no clearly lower state, but no run started from a Jahn–Teller distortion that alternates from ion to ion. So r²SCAN could have missed a gap that needs such a distortion, or an order of the orbitals or charges.", "Spin–orbit coupling takes the ground state's density of states at the Fermi level from 0.41 to 0.18 per eV per atom."]}, "run_times": {"this_property": ["r²SCAN relaxation in a fixed cell, 3 runs (10 atoms, 8×8×8 k-mesh, spin-polarised): from 9 s (1 step) to 13 s (3 steps) on 16 vCPUs (AMD EPYC), summing to 33 s."]}}